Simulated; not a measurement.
{"formula": "FeSiO3", "space_group": "Pbca", "property": "the thermal expansion, the Grüneisen parameter, and the volume and bulk modulus when warm", "method": {"name": "quasi-harmonic phonons, starting from the crystal as relaxed in r²SCAN+U (U = 2.5 eV on Fe)", "program": "The DFT code; the learned potential PET-OMat", "settings": {"functional": "r2SCAN+U", "axes": false}, "run_in": "r²SCAN+U", "by_quantity": ["bulk modulus: r²SCAN+U, Reuss's bound at 300 K", "Grüneisen parameter: r²SCAN+U, quasi-harmonic to first order, at 300 K", "heat capacity: r²SCAN+U, quasi-harmonic to first order, at constant pressure, with the electrons' part, if any, at 300 K", "linear thermal expansion: r²SCAN+U, quasi-harmonic to first order, at 300 K; a mean over directions", "mean linear thermal expansion: r²SCAN+U, quasi-harmonic to first order; a mean over directions"], "in_general": "Phonons at a few wavevectors are calculated with the crystal pulled and pushed, after relaxing it in the chosen functional. Grüneisen's relation gives the expansion, at the volume of 0 K. Further anharmonicity and magnetic disorder are left out. For 50 simple crystals at 300 K, PBEsol and r²SCAN were typically 5–10% off measurement, and one time in ten a quarter off (Adachi, 2009; Corruccini and Gniewek, 1961; others). The DFT code gives the forces and stresses. Our own scripts take the compliance and the phonons by finite differences, and sum over the modes. Learned potentials, on structures that they relaxed, usually guide the choice of wavevectors and swelling.", "caveats": ["Learned potentials only chose its wavevectors and screened its stability.", "Here the full approximation takes each frequency as a straight line in the strain. In our test on seven cubic crystals, a fifth to a third of its rise over the first-order value came from that simplification.", "This first-order formula was chosen here over the full quasi-harmonic one because it matched measured expansions better, and this crystal may have been among those compared."]}, "structure": {"cell": {"a": 5.258, "b": 18.475, "c": 9.092}, "sites": [["Fe", "8c", 0.1261, 0.1246, 0.1551], ["Fe", "8c", 0.1297, 0.1226, 0.5126], ["Si", "8c", 0.049, 0.7265, 0.6609], ["Si", "8c", 0.2151, 0.0262, 0.8337], ["O", "8c", 0.0381, 0.6863, 0.1587], ["O", "8c", 0.0562, 0.6863, 0.504], ["O", "8c", 0.0803, 0.552, 0.7039], ["O", "8c", 0.183, 0.1969, 0.7349], ["O", "8c", 0.1918, 0.5662, 0.9807], ["O", "8c", 0.2174, 0.5617, 0.3348]], "relaxed_in": "r²SCAN+U (U = 2.5 eV on Fe)", "starting_structure": "a measured one from the Crystallography Open Database"}, "values": {"mean_linear_thermal_expansion_at_300_K_by_r²SCAN+U_in_10⁻⁶/K": 9.2, "mean_linear_thermal_expansion_from_300_to_1000_K_by_r²SCAN+U_in_10⁻⁶/K": 10.4, "mean_Grüneisen_parameter_at_300_K_by_r²SCAN+U": 0.93, "thermal_pressure_coefficient_at_300_K_by_r²SCAN+U_in_MPa/K": 2.34, "Reuss_bulk_modulus_at_300_K_by_r²SCAN+U_in_GPa": "80.7 (and 90.3 at 0 K without vibrations)", "heat_capacity_at_constant_pressure_at_300_K_by_r²SCAN+U_in_J/(K·mol_of_atoms)": 17.1, "volume_at_300_K_with_vibrations_by_r²SCAN+U_in_Å³_per_atom": "11.18 (and 11.04 without them)", "mean_linear_thermal_expansion_at_300_K_in_the_full_quasi-harmonic_approximation_by_r²SCAN+U_in_10⁻⁶/K": 9.9, "share_of_the_positive_part_of_the_expansion_at_300_K_that_modes_with_a_negative_Grüneisen_parameter_cancel_by_r²SCAN+U_in_%": 1}, "notes_on_the_results": {"notes": ["Thermal expansion, quasi-harmonic to first order, in the DFT code with r²SCAN+U. The phonons are frozen waves at one special wavevector, in a supercell of 160 atoms, with the crystal pulled and pushed by up to 0.8%. The wavevectors were chosen by the learned potential PET-OMat, which gives 9.8 × 10⁻⁶/K for the mean coefficient, on a structure that the potential relaxed and DFT didn't. In our tests on smaller cells such a set typically missed a denser one's mean coefficient by 1%, and one time in ten by 4%.", "At 300 K the mean linear coefficient is 9.2 × 10⁻⁶/K. The mean coefficient is 5.2 at 100 K, 8.0 at 200 K, 9.9 at 400 K, 10.3 at 500 K, 10.7 at 700 K, 10.9 at 1000 K and 11.1 at 1300 K, and averages 10.4 from 300 to 1000 K. The modes and the stiffness are kept as at 0 K, so a real crystal's coefficient usually rises further when hot.", "At 300 K the coefficient is the mean Grüneisen parameter, 0.93, times the heat capacity, 2.53 J/(K cm³), over three times the bulk modulus, 84.8 GPa by Reuss's bound, all at the volume that zero-point motion gives at 0 K. The first two multiply to the thermal pressure coefficient, by which the pressure rises at fixed volume: 2.34 MPa/K. The full quasi-harmonic approximation, which lets the crystal soften as it swells, gives 9.9 × 10⁻⁶/K, and in insulators tends to overshoot. Here the full approximation takes each frequency as a straight line in the strain. In our test on seven cubic crystals, a fifth to a third of its rise over the first-order value came from that simplification.", "The lowest third of the modes, at 164 cm⁻¹ on average and with 49% of their kinetic energy on Fe, have a Grüneisen parameter of 1.41, and add 6.5 × 10⁻⁶/K to the mean coefficient. For the middle third (384 cm⁻¹, 75% on O) those are 0.59 and 2.2, and for the highest (822 cm⁻¹, 66% on O) 0.33 and 0.5. In our test, a finer set of wavevectors typically moved such a parameter by under 0.1, but by up to 0.4, and a frequency by up to 6%. Modes with a negative Grüneisen parameter cancel under 1% of what the rest adds.", "Zero-point motion changes the static crystal's volume by +0.71%, and warming to 300 K by a further +0.54%, which makes 11.18 Å³ per atom. That takes the bulk modulus from the static crystal's 90.3 GPa to 80.7. The heat capacity at 300 K is 16.9 J/(K·mol of atoms) at constant volume, and 17.1 at constant pressure.", "The calculated modes' frequencies follow, in cm⁻¹ at the volume of 0 K, with each one's Grüneisen parameter under an even pressure in brackets. At q = (0, 0, 1/2): 2 × 59 (2.59), 2 × 64 (2.37), 2 × 73 (1.71), 2 × 86 (1.52), 2 × 88 (0.44), 2 × 100 (0.76), 2 × 102 (3.18), 2 × 112 (1.82), 2 × 112 (1.68), 2 × 113 (2.36), 2 × 121 (3.12), 2 × 125 (1.67), 2 × 128 (0.28), 2 × 133 (1.61), 2 × 135 (1.96), 2 × 143 (1.43), 2 × 144 (0.69), 2 × 150 (0.79), 2 × 153 (1.78), 2 × 159 (1.56), 2 × 160 (1.68), 2 × 163 (1.23), 2 × 170 (1.72), 2 × 176 (0.41), 2 × 182 (0.67), 2 × 184 (1.65), 2 × 188 (1.26), 2 × 192 (1.17), 2 × 195 (1.21), 2 × 206 (1.37), 2 × 219 (1.33), 2 × 232 (0.25), 2 × 237 (0.65), 2 × 242 (1.46), 2 × 246 (0.90), 2 × 249 (0.96), 2 × 250 (1.04), 2 × 252 (0.55), 2 × 254 (1.86), 2 × 255 (1.11), 2 × 270 (1.37), 2 × 270 (0.58), 2 × 275 (2.11), 2 × 285 (1.44), 2 × 286 (0.70), 2 × 292 (1.25), 2 × 297 (0.87), 2 × 301 (0.61), 2 × 307 (1.03), 2 × 310 (1.09), 2 × 317 (1.41), 2 × 319 (0.62), 2 × 339 (0.89), 2 × 344 (0.81), 2 × 354 (0.54), 2 × 356 (0.67), 2 × 363 (0.64), 2 × 365 (0.29), 2 × 373 (0.73), 2 × 377 (0.31), 2 × 380 (0.39), 2 × 381 (0.87), 2 × 393 (−0.08), 2 × 396 (0.01), 2 × 410 (0.07), 2 × 414 (0.18), 2 × 423 (0.05), 2 × 427 (0.16), 2 × 445 (0.33), 2 × 446 (0.31), 2 × 460 (0.06), 2 × 461 (0.07), 2 × 471 (0.21), 2 × 473 (0.06), 2 × 482 (0.20), 2 × 485 (0.16), 2 × 495 (0.28), 2 × 499 (0.35), 2 × 504 (0.18), 2 × 505 (0.27), 2 × 511 (0.29), 2 × 516 (0.21), 2 × 523 (0.41), 2 × 526 (0.31), 2 × 535 (0.19), 2 × 539 (0.24), 2 × 547 (0.35), 2 × 550 (0.52), 2 × 621 (0.41), 2 × 625 (0.42), 2 × 652 (0.51), 2 × 653 (0.50), 2 × 735 (−0.04), 2 × 735 (−0.03), 2 × 747 (0.00), 2 × 748 (0.00), 2 × 864 (0.81), 2 × 864 (0.82), 2 × 880 (0.79), 2 × 894 (0.70), 2 × 910 (−0.50), 2 × 911 (−0.79), 2 × 915 (0.34), 2 × 931 (0.57), 2 × 951 (0.41), 2 × 953 (0.39), 2 × 960 (−0.50), 2 × 960 (−0.33), 2 × 963 (0.82), 2 × 964 (0.84), 2 × 976 (0.57), 2 × 977 (0.83), 2 × 981 (0.37), 2 × 986 (0.60), 2 × 994 (0.48), 2 × 1004 (0.69), 2 × 1044 (0.42), 2 × 1048 (0.46), 2 × 1096 (0.54), 2 × 1101 (0.52). Here q is in the reciprocal axes of the conventional cell.", "In DFT the crystal is stable at the wavevectors that were calculated, near the volume that zero-point motion gives it, and hasn't been tested elsewhere. It is stable throughout the zone in the learned potential PET-OMat, on a structure that the potential relaxed and DFT didn't. Left out are defects, melting and other changes of phase, and any anharmonicity beyond the modes' shift with strain. The spins keep their order at 0 K, so what its loss does to the volume, which makes Invar and other magnets shrink, is left out too."], "on_the_method": {"caveats": ["The wavevectors were chosen by the learned potential PET-OMat, which gives 9.8 × 10⁻⁶/K for the mean coefficient, on a structure that the potential relaxed and DFT didn't. In our tests on smaller cells such a set typically missed a denser one's mean coefficient by 1%, and one time in ten by 4%.", "For the middle third (384 cm⁻¹, 75% on O) those are 0.59 and 2.2, and for the highest (822 cm⁻¹, 66% on O) 0.33 and 0.5. In our test, a finer set of wavevectors typically moved such a parameter by under 0.1, but by up to 0.4, and a frequency by up to 6%."]}}, "run_times": {"this_calculation": ["The learned potential PET-OMat, relaxation, and quasi-harmonic phonons in supercells (80-atom unit cell): 14 min on 16 vCPUs (AMD EPYC).", "r²SCAN+U single point, 130 runs (spin-polarised): from 97 s (80 atoms, 24 k-points) to 22 min (160 atoms, 10 k-points) on 16 vCPUs, summing to 12 h.", "Together these used 196 vCPU-hours."]}}